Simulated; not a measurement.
{"formula": "KReF6", "space_group": "R-3m", "property": "Bader charges", "method": {"name": "r²SCAN, with Bader's analysis of the density", "program": "our DFT code", "known_error": "In our tests on over 100 crystals, our DFT code's and VASP's mean charges of an element differed by 0.01 e in the median, and by about 0.3 e at most, in perchlorates, where our DFT code's match a calculation with all the electrons."}, "notes": ["A Bader charge is not an oxidation state: in a salt it's usually smaller, and in an alloy it also counts how the atoms share the space.", "Our own script averages the atoms' charges, and gives any maximum of the density on a bond between two like atoms of a non-metal or metalloid to those atoms.", "The values leave out spin–orbit coupling.", "The remaining notes are on the crystal's structure and ground state.", "The magnetic orders were compared without spin–orbit coupling, which is strong on Re, and can change which is lowest.", "r²SCAN can choose the wrong magnetic order, or give one to a crystal that really has none."], "caution": "The crystal's structure or ground state is in some doubt; see the notes after the results.", "values": {"mean_charges_e": {"K": 0.93, "Re": 2.92, "F": -0.64}, "mean_basin_volumes_Å3": {"K": 19.4, "Re": 10.2, "F": 15.3}}, "structure": {"cell": {"a": 7.534, "c": 7.429}, "sites": [["K", "3a", 0, 0, 0], ["Re", "3b", 0, 0, 0.5], ["F", "18h", 0.1161, 0.8839, 0.6523]], "relaxed_in": "r²SCAN", "starting_structure": "a calculated one from the Alexandria database"}, "ground_state": {"method": "r²SCAN", "program": "our DFT code", "energy_above_hull_meV_per_atom": 0, "magnetic_order": "ferromagnetic", "kind_of_order_is_decided_in_this_method": false}, "notes_on_the_results": {"notes": ["The remaining notes are on the crystal's structure and ground state.", "The magnetic order is undecided, since the lowest states are too close to rank with confidence.", "A distortion to a lower symmetry strains the crystal by up to 2.2% and shifts atoms by up to 0.03 Å, which is averaged out in the structure that is given.", "Without a U, the gap in r²SCAN of a compound with moments on an open d shell can be several times too narrow."]}, "run_times": {"this_property": ["Our DFT code, r²SCAN single point with Bader charges (8 atoms, 360 k-points, spin-polarised): 23 s on 16 vCPUs (Intel Xeon)."]}}